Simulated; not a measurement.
{"title": "A matched pair for the selective deposition of HfO₂: Hf(NMe₂)₄, with SiMe₂(NMe₂)₂ as the inhibitor, on oxidised W and on HfO₂", "precursor": "Hf(NMe₂)₄ [tetrakis(dimethylamido)hafnium]", "inhibitor": "SiMe₂(NMe₂)₂ [bis(dimethylamino)dimethylsilane]", "co-reactant": "H₂O [water]", "series": ["Selective deposition: Hf(NMe₂)₄ [tetrakis(dimethylamido)hafnium], after SiMe₂(NMe₂)₂ [bis(dimethylamino)dimethylsilane], on two surfaces. The first is each member in turn, and the second is amorphous HfO₂ with 6.7 OH per nm²", "Selective deposition: Hf(NMe₂)₄ [tetrakis(dimethylamido)hafnium], after each inhibitor, on two surfaces. The first is amorphous WO₃ with 4.1 OH per nm² (a model of tungsten's native oxide), and the second is amorphous HfO₂ with 6.7 OH per nm²"], "method": "Plane-wave PAW DFT, on periodic slabs. Learned potentials quenched any glass and proposed the poses and paths, and r²SCAN+rVV10 refined the lowest, so it gives the structures, bond lengths and charges. The other functionals' energies are single points on those structures, with hybrids only where the slab has a gap. A lower pose or path may exist, and only a few sorts of first reaction were searched. On a layer those were up to three sorts at what is left of the surface, and one attack on the inhibitor.", "known_errors": "Such calculations failed our test of whether they predict a measured selectivity. A kinetic rule, which we fixed beforehand, turned their energies into a call of growth on one surface, on the other, or with no selectivity. It was right for 22 of 50 published cases (44%), where always saying “no selectivity” is right for 25. Of the 25 selective cases it got 6 and had 3 backwards, and it called 9 of the other 25 selective. Where all the functionals agreed it was right for 19 of 38. On 24 further cases it got 11, as does that same guess. This tests the slabs, the energies and that rule together, and says nothing of any one energy's accuracy. The simpler comparisons of rates that are given here weren't tested themselves, and neither they nor the methods' agreement should be read as a forecast of whether or where a film grows. Each surface is one small, ideal patch, which is taken to stay as it is. A rate is that of the most reactive site that was found, however scarce, so a face with few such sites can seem as reactive as one with many. Steps, grain boundaries, dirt, later reactions, the precursor's decomposition in the gas and the growth of nuclei are left out, so a ratio of first steps' rates isn't a film's selectivity. This method's transition states missed our check against measurements: r²SCAN+rVV10 put 18 of 19, mostly of small molecules on silicon and metals, lower against the gas than experiments do, and was off by 0.38 eV on average (76% of their mean size, or 3.7 decades in a rate at 250 °C), and rev-vdW-DF2 by 0.30 eV (59%). A second check judged r²SCAN+rVV10's mean errors by pass marks that we fixed beforehand. Its measurements are mostly of small molecules, and its desorptions mostly of weakly bound ones, near 200 K. The 55 free-energy barriers to desorption from metals were 22% off, mostly too high, which passes, but is no better than guessing one value for all (rev-vdW-DF2 was 30% off, mostly too low, and misses). Without Au and Ag r²SCAN+rVV10's error is 32%, which would miss. The 31 on bare oxides and graphite were 18% off, which passes (rev-vdW-DF2 was 29% off, and misses). The 20 prefactors of desorption were 1.5 decades off, mostly too high, which only just passes, but is no better than guessing one value for all. The 16 free-energy barriers to a first reaction on metals were 26% off, mostly too low, which misses (rev-vdW-DF2 was 26% off, mostly too low, and misses). The 14 free-energy barriers to a layer's decomposition on metals were 51% off, mostly too high, which misses, and is no better than guessing one value for all (rev-vdW-DF2 was 50% off, and misses). The worst was four times too high, in a perfect layer that left its fragments no free site, and 3 more layers gave no value. The 10 chances that a precursor reacts at a collision were 4.2 decades off, too high in 8, which misses, and is no better than guessing one value for all (rev-vdW-DF2 was 4.0 decades off, too high in 8, and misses). About half of those references are our estimates from the dose that saturates a face, whereas the calculation is for its best site. The 12 chances that H₂ or CH₄ reacts at a collision with a metal were 1.6 decades off, too high in 12, which passes (rev-vdW-DF2 was 1.0 decades off, too high in 10, and passes). The 43 full layers' densities were 27% off, which misses. On metals the outcome was right for 42 of 43 molecules that react on heating, and 18 of 27 that leave whole, which misses. Another 5 of its slowest cases hadn't ended. No rate was checked for a precursor of Mo, Ru or Hf, on a native oxide, or for any precursor on a layer.", "definitions": "Energies are electronic ones, in eV, with no zero-point term. A binding energy, a top and a reaction energy count from the surface and the molecule apart, and are negative where they lie lower. A reaction's top is its highest saddle, or what stands in for one, and its products may lie higher still. Its barrier is that top above the whole molecule's bound state, as it's given. No barrier was searched between that state and the gas or a path's start, so the desorption barrier is taken as the binding's size. A reaction's values are those of the site where its path was followed, and its product may lie lower at another. A table of the fastest reaction's rates takes each method's own fastest at each temperature. But on a layer each reaction's way in from the gas was followed too, and gives the top where it's the harder step. A layer's loss counts from the intact layer, with any co-reactant apart. It's that of one of the better-held molecules, so a weaker one may go sooner, and the last ones later. A method that has no value for it is given r²SCAN+rVV10's in the fates. Those and the uptakes are a freshly dosed layer's, before any co-reactant. A star marks what is bound to the surface, and ·H a molecule or ligand that has taken up a hydrogen.", "rates": {"about": "Rates are by transition-state theory, from each named method's energies on r²SCAN+rVV10's structures, with a value for each temperature. The spread is the range of the methods' logarithms. rev-vdW-DF2 and optB88-vdW are close kin, so their agreement shows little. Gases are ideal, with their translation, rigid rotation, symmetry number and spin. Calculated vibrations are r²SCAN+rVV10's harmonic ones, of the whole molecule and of the surface's light atoms that it engages. A small imaginary one counts as real, and any under 50 cm⁻¹ is raised to that. Estimated vibrations come from a rule of ours, which turns a gas's rigid motions into soft vibrations and is fitted to calculated ones, so their prefactors are only typical ones. On 919 calculated states, most of them outside that fit, it misses the free energy's thermal part by 12% on average (about 13-fold in a rate at 280 °C), and by far more with bulky ligands, so it's shifted to match a like calculated state where there is one. For a bulky precursor that is bonded or reacting on an insulator's layer, that shift instead comes from fits of ours to how tightly its structure is held, made on about 4,000 calculated states. With each face left out in turn, they miss those states' thermal part by 5% on average (about threefold in a rate at 250 °C). They're less sure in the most crowded states, and at a top that is no saddle. Every site is taken to cover 0.2 nm², to match the calculated one, to ignore its neighbours and to trap each molecule that strikes it while it's empty. Desorption follows from that by detailed balance. “At once” marks a constant over kT/h, about 10¹³ s⁻¹, where this theory fails and no spread is given. A reaction's rate is how fast an unreacted site is converted for good, if that were its only reaction. A product can fall back until its by-product leaves, or until a further step uses it up, which is assumed to take a second. Only the time that a site spends unreacted is counted, so a rate can exceed that step's. A reaction with no barrier, whose product lies below the bound molecule, is taken straight from the gas, with no wait as that molecule, so its rate is an upper limit. A layer's group that leaves as a molecule counts as lost only once it's in the gas. The rate includes the wait for a molecule, so it can't exceed the collisions, and methods that all reach that limit may still differ on the barrier. Tunnelling, other conformers and a weakly bound molecule's free gliding are left out, so the spread isn't the whole error. These are single steps on an ideal face, and not rates of growth.", "celsius": [150, 250, 350], "pressures_Pa": {"precursor": 10, "inhibitor": 100, "co-reactant": 100}}, "surfaces": {"oxidised W": {"is": "amorphous WO₃ with 4.1 OH per nm² (a model of tungsten's native oxide)", "note": "This is one patch of 1.5 nm² of one glass, whose sites differ from each other and from other patches'. All of its W is W(VI), where a real native oxide has lower oxides and the metal beneath it, which can take or give electrons.", "slab's_band_edges_from_the_vacuum_eV": {"r²SCAN+rVV10": {"highest_filled": -8.19, "lowest_empty": -5.36}, "HSE06-D3(BJ)": {"highest_filled": -8.97, "lowest_empty": -5.14}}}, "HfO₂": {"is": "amorphous HfO₂ with 6.7 OH per nm²", "note": "This is one patch of 1.2 nm² of one glass, whose sites differ from each other and from other patches'.", "slab's_band_edges_from_the_vacuum_eV": {"r²SCAN+rVV10": {"highest_filled": -5.69, "lowest_empty": -1.4}, "HSE06-D3(BJ)": {"highest_filled": -6.39, "lowest_empty": -1.07}}}}, "precursor_on_the_clean_surfaces": {"oxidised W": {"cell": "1.46 nm², 105 atoms before the gas, 1×1 k-points and 540 eV", "doubts": ["Some of these results are doubtful; see the notes after them."], "whole_molecule": {"held_by": "1 bond between its Hf and the face's O and 1 bond between its N and the face's W", "shortest_distances_Å": {"its Hf to the face's O": 2.21, "its N to the face's W": 2.15}, "its_most_stretched_bond": "Hf–N, by 12%", "bader_charge_of_the_bound_molecule_e": 0.33, "binding_energy_eV": {"r²SCAN+rVV10": -1.95, "rev-vdW-DF2": -1.63, "optB88-vdW": -2.04, "HSE06-D3(BJ)": -1.67, "spread": "0.41 eV (21%)"}, "vibrations": "calculated", "desorption": {"log10_rate_constant_per_second": {"r²SCAN+rVV10": [0.3, 4.4, 7.1], "rev-vdW-DF2": [4.1, 7.5, 9.7], "optB88-vdW": [-0.8, 3.5, 6.4], "HSE06-D3(BJ)": [3.7, 7.1, 9.5], "spread": [4.9, 4.0, 3.3]}}}, "fastest_reaction_by_r²SCAN+rVV10_at_250_C": {"equation": "Hf(NMe₂)₄ → HfC₈H₂₄N₄(H₂)*, with what it took from the face in brackets", "doubts": ["Some of these results are doubtful; see the notes after them."], "sort": "a reaction in which the face's O–H bond parts", "bader_charge_of_the_gas's_atoms_at_its_end_e": 0.83, "reaction_energy_eV": {"r²SCAN+rVV10": -3.5, "rev-vdW-DF2": -3.1, "optB88-vdW": -3.56, "HSE06-D3(BJ)": -3.72, "ωB97M-V": -3.63, "spread": "0.62 eV (18%)"}, "vibrations": "calculated", "notes_on_the_results": {"doubts": ["No barrier was found on the path to its product, so its rate is an upper limit."]}}, "other_reactions": [{"equation": "Hf(NMe₂)₄ → Hf(NMe₂)₃* + NMe₂*", "doubts": ["Some of these results are doubtful; see the notes after them."], "r²SCAN+rVV10": {"reaction_energy_eV": -2.1}, "notes_on_the_results": {"doubts": ["At 250 °C its product mostly falls back.", "Another proposed path, which might be lower, came to nothing in DFT."]}}, {"equation": "O–H* + Hf(NMe₂)₄ → O–Hf(NMe₂)₃* + HNMe₂, with further changes of bonds", "doubts": ["Some of these results are doubtful; see the notes after them."], "notes_on_the_results": {"doubts": ["Its top is a constrained structure, and no saddle.", "A neighbouring proton served, and at the path's end its group hasn't got the reacting group's own in return.", "Bonds other than its own changed too, and the energies include that."]}}], "notes_on_the_results": {"doubts": ["D3's coefficients for W switch near these structures, by a step of about 0.13 eV for each such atom, so HSE06-D3(BJ)'s values are less sure."]}}, "HfO₂": {"doubts": ["Some of these results are doubtful; see the notes after them."], "whole_molecule": {"held_by": "1 bond between its Hf and the face's O, 1 bond between its N and the face's Hf and 1 hydrogen bond between its N and the face's H", "shortest_distances_Å": {"its Hf to the face's O": 2.13, "its N to the face's Hf": 2.33, "its N to the face's H": 1.88}, "its_most_stretched_bond": "Hf–N, by 11%", "bader_charge_of_the_bound_molecule_e": 0.07, "binding_energy_eV": {"r²SCAN+rVV10": -2.19, "rev-vdW-DF2": -1.83, "optB88-vdW": -2.14, "HSE06-D3(BJ)": -2.18, "ωB97M-V": -2.24, "spread": "0.41 eV (19%)"}, "vibrations": "calculated", "desorption": {"log10_rate_constant_per_second": {"r²SCAN+rVV10": [-2.5, 2.2, 5.5], "rev-vdW-DF2": [1.7, 5.7, 8.3], "optB88-vdW": [-1.9, 2.7, 5.9], "HSE06-D3(BJ)": [-2.4, 2.3, 5.5], "ωB97M-V": [-3.2, 1.7, 5.0], "spread": [4.9, 4.0, 3.3]}}}, "fastest_reaction_by_r²SCAN+rVV10_at_250_C": {"equation": "O–H* + Hf(NMe₂)₄ → O–Hf(NMe₂)₃* + HNMe₂", "doubts": ["Some of these results are doubtful; see the notes after them."], "sort": "exchange of its NMe₂ with the face's O–H", "lengths_at_its_top_Å": {"O–H, parting": 1.1, "H–N, forming": 1.5, "Hf–O, forming": 2.56}, "desorption_barrier_of_the_by_product_eV": {"r²SCAN+rVV10": 1.08, "rev-vdW-DF2": 0.94, "optB88-vdW": 1.08, "HSE06-D3(BJ)": 0.92, "ωB97M-V": 1.17, "spread": "0.25 eV (23%)"}, "vibrations": "calculated and estimated", "notes_on_the_results": {"doubts": ["Another proposed path, which might be lower, came to nothing in DFT."]}}, "other_reactions": [{"equation": "Hf(NMe₂)₄ → HfC₈H₂₄N₄(H)*, with what it took from the face in brackets", "no_result": "DFT followed it, but its top, its product or its rate was unsound, so its values are left out. As calculated it wasn't clearly faster than those that are given, though it might be."}, {"equation": "Hf(NMe₂)₄ → Hf(NMe₂)₃* + NMe₂*", "no_result": "DFT followed it, but its top, its product or its rate was unsound, so its values are left out. As calculated it wasn't clearly faster than those that are given, though it might be."}], "notes_on_the_results": {"doubts": ["The face has rearranged under the bound molecule, in that 1 of its Hf–O bonds parted. The binding includes that, and no barrier to it was searched for."]}}}, "inhibitor_on_the_clean_surfaces": {"oxidised W": {"cell": "1.46 nm², 105 atoms before the gas, 1×1 k-points and 540 eV", "doubts": ["Some of these results are doubtful; see the notes after them."], "whole_molecule": {"held_by": "2 bonds between its N and the face's W", "shortest_distances_Å": {"its N to the face's W": 2.34}, "its_most_stretched_bond": "Si–N, by 5%", "bader_charge_of_the_bound_molecule_e": 0.31, "binding_energy_eV": {"r²SCAN+rVV10": -1.28, "rev-vdW-DF2": -1.08, "optB88-vdW": -1.4, "HSE06-D3(BJ)": -0.99, "ωB97M-V": -1.29, "spread": "0.41 eV (32%)"}, "vibrations": "calculated", "desorption": {"log10_prefactor_per_second_at_250_C": 21.2, "log10_rate_constant_per_second": {"r²SCAN+rVV10": [8.1, 10.6, 12.3], "rev-vdW-DF2": [10.4, 12.5, "at once"], "optB88-vdW": [6.6, 9.4, 11.3], "HSE06-D3(BJ)": [11.5, "at once", "at once"], "ωB97M-V": [7.9, 10.5, 12.2], "spread": [4.9, null, null]}}}, "fastest_reaction_by_r²SCAN+rVV10_at_250_C": {"equation": "O–H* + SiMe₂(NMe₂)₂ → O–SiMe₂(NMe₂)* + HNMe₂, with further changes of bonds", "doubts": ["Some of these results are doubtful; see the notes after them."], "sort": "exchange of its NMe₂ with the face's O–H", "lengths_at_its_top_Å": {"O–H, parting": 1.54, "H–N, forming": 1.07, "Si–O, forming": 2.89}, "reaction_energy_with_the_by_product_in_the_gas_eV": {"r²SCAN+rVV10": -1.66, "rev-vdW-DF2": -1.57, "optB88-vdW": -1.78, "HSE06-D3(BJ)": -1.78, "spread": "0.21 eV (13%)"}, "desorption_barrier_of_the_by_product_eV": {"r²SCAN+rVV10": 0.5, "rev-vdW-DF2": 0.44, "optB88-vdW": 0.6, "HSE06-D3(BJ)": 0.53, "spread": "0.16 eV (32%)"}, "vibrations": "calculated", "notes_on_the_results": {"doubts": ["Another proposed path, which might be lower, came to nothing in DFT.", "Its saddle is very loose, or another motion's.", "Bonds other than its own changed too, and the energies include that."]}}, "other_reactions": [{"equation": "SiMe₂(NMe₂)₂ → SiMe₂(NMe₂)* + NMe₂*", "r²SCAN+rVV10": {"reaction_energy_eV": -1.65}, "notes_on_the_results": {"doubts": ["At 250 °C its product mostly falls back."]}}], "notes_on_the_results": {"doubts": ["D3's coefficients for W switch near these structures, by a step of about 0.13 eV for each such atom, so HSE06-D3(BJ)'s values are less sure."]}}, "HfO₂": {"whole_molecule": {"held_by": "1 bond between its N and the face's Hf", "shortest_distances_Å": {"its N to the face's Hf": 2.64}, "its_most_stretched_bond": "Si–N, by 5%", "bader_charge_of_the_bound_molecule_e": 0.03, "binding_energy_eV": {"r²SCAN+rVV10": -1.23, "rev-vdW-DF2": -0.95, "optB88-vdW": -1.27, "HSE06-D3(BJ)": -1.35, "ωB97M-V": -1.39, "spread": "0.44 eV (36%)"}, "vibrations": "calculated", "desorption": {"log10_prefactor_per_second_at_250_C": 19.9, "log10_rate_constant_per_second": {"r²SCAN+rVV10": [6.8, 9.3, 11.0], "rev-vdW-DF2": [10.1, 12.0, "at once"], "optB88-vdW": [6.4, 9.0, 10.7], "HSE06-D3(BJ)": [5.3, 8.1, 10.0], "ωB97M-V": [5.0, 7.8, 9.7], "spread": [5.1, 4.2, null]}}}, "fastest_reaction_by_r²SCAN+rVV10_at_250_C": {"equation": "O–H* + SiMe₂(NMe₂)₂ → O–SiMe₂(NMe₂)* + HNMe₂", "sort": "exchange of its NMe₂ with the face's O–H", "lengths_at_its_top_Å": {"O–H, parting": 1.02, "H–N, forming": 1.61, "Si–O, forming": 2.42}, "reaction_energy_with_the_by_product_in_the_gas_eV": {"r²SCAN+rVV10": -1.39, "rev-vdW-DF2": -1.27, "optB88-vdW": -1.4, "HSE06-D3(BJ)": -1.47, "ωB97M-V": -1.35, "spread": "0.20 eV (14%)"}, "desorption_barrier_of_the_by_product_eV": {"r²SCAN+rVV10": 0.76, "rev-vdW-DF2": 0.74, "optB88-vdW": 0.87, "HSE06-D3(BJ)": 0.85, "ωB97M-V": 0.75, "spread": "0.13 eV (17%)"}, "vibrations": "calculated", "log10_prefactor_per_second_at_250_C": 11.0}, "other_reactions": [{"equation": "SiMe₂(NMe₂)₂ → SiMe₂(NMe₂)* + NMe₂*", "doubts": ["Some of these results are doubtful; see the notes after them."], "r²SCAN+rVV10": {"reaction_energy_eV": -0.83}, "notes_on_the_results": {"doubts": ["At 250 °C its product mostly falls back.", "Its reaction energy is that of a lower form of the product, to which no way was calculated."]}}]}}, "inhibitor_layers": {"oxidised W": {"form": "a layer of SiC₄H₁₃N from SiMe₂(NMe₂)₂, held by Si–O bonds, in place of some of the face's H (SiMe₂(NMe₂)₂ + 2 H* → SiC₄H₁₃N* + C₂H₇N)", "doubts": ["Some of these results are doubtful; see the notes after them."], "molecules_in_the_cell": 3, "molecules_per_nm2": 2.0, "height_Å": 3.1, "bonds_to_the_face": {"Si–O": {"for_each_molecule": 1.0, "mean_Å": 1.6}}, "hydrogen_bonds": {"its N–H to the face's O": {"for_each_molecule": 1.0, "mean_Å": 1.87}}, "share_of_the_face_hidden_from_above": 0.79, "widest_opening_from_above_Å": 2.8, "widest_opening_with_one_missing_Å": 6.4, "energy_of_adding_the_first_eV": {"r²SCAN+rVV10": -1.74, "rev-vdW-DF2": -1.69, "optB88-vdW": -1.92, "HSE06-D3(BJ)": -1.88, "ωB97M-V": -1.75, "spread": "0.23 eV (13%)"}, "notes_on_the_results": {"doubts": ["A lone molecule's first product reacted further as DFT relaxed it, and the layer is of what it became. In a crowded layer that might not happen.", "D3's coefficients for W switch near these structures, by a step of about 0.13 eV for each such atom, so HSE06-D3(BJ)'s values are less sure."]}}, "HfO₂": {"form": "a layer of SiC₄H₁₂N from SiMe₂(NMe₂)₂, held by Si–O bonds, in place of some of the face's H (SiMe₂(NMe₂)₂ + H* → SiC₄H₁₂N* + C₂H₇N)", "molecules_in_the_cell": 2, "molecules_per_nm2": 1.7, "height_Å": 3.8, "bonds_to_the_face": {"Si–O": {"for_each_molecule": 1.0, "mean_Å": 1.63}}, "hydrogen_bonds": {"the face's O–H to its N": {"for_each_molecule": 1.0, "mean_Å": 1.73}}, "share_of_the_face_hidden_from_above": 0.65, "widest_opening_from_above_Å": 3.9, "widest_opening_with_one_missing_Å": 8.4, "face's_protons_left_in_the_cell": {"O–H": 6}, "energy_of_adding_the_first_eV": {"r²SCAN+rVV10": -1.39, "rev-vdW-DF2": -1.26, "optB88-vdW": -1.4, "HSE06-D3(BJ)": -1.47, "ωB97M-V": -1.35, "spread": "0.21 eV (15%)"}, "loss_by_heat": {"equation": "C₄H₁₂NOSi* + H* → C₄H₁₃NOSi", "note": "In r²SCAN+rVV10 its top is crossed far faster than this, and the rate is set by the escape of what leaves.", "reaction_energy_with_the_by_product_adsorbed_eV": {"r²SCAN+rVV10": 0.96, "rev-vdW-DF2": 1.02, "optB88-vdW": 0.99, "HSE06-D3(BJ)": 0.99, "ωB97M-V": 0.86, "spread": "0.16 eV (17%)"}, "reaction_energy_with_the_by_product_in_the_gas_eV": {"r²SCAN+rVV10": 2.64, "rev-vdW-DF2": 2.44, "optB88-vdW": 2.71, "HSE06-D3(BJ)": 2.67, "ωB97M-V": 2.68, "spread": "0.27 eV (10%)"}, "vibrations": "calculated", "log10_rate_per_molecule_per_second": {"r²SCAN+rVV10": [-11.4, -5.6, -1.7], "rev-vdW-DF2": [-9.0, -3.6, 0.0], "optB88-vdW": [-12.2, -6.2, -2.2], "HSE06-D3(BJ)": [-11.7, -5.9, -1.9], "ωB97M-V": [-11.9, -6.0, -2.0], "spread": [3.2, 2.6, 2.2]}}, "loss_by_H₂O": {"equation": "C₄H₁₂NOSi* + H₂O → C₄H₁₃NOSi + OH*", "note": "In r²SCAN+rVV10 its top is crossed far faster than this, and the rate is set by the escape of what leaves.", "reaction_energy_with_the_by_product_adsorbed_eV": {"r²SCAN+rVV10": -0.1, "rev-vdW-DF2": -0.01, "optB88-vdW": -0.12, "HSE06-D3(BJ)": -0.01, "ωB97M-V": -0.11, "spread": "0.11 eV (110%)"}, "reaction_energy_with_the_by_product_in_the_gas_eV": {"r²SCAN+rVV10": 0.99, "rev-vdW-DF2": 0.94, "optB88-vdW": 1.13, "HSE06-D3(BJ)": 1.14, "ωB97M-V": 1.01, "spread": "0.20 eV (20%)"}, "vibrations": "calculated", "log10_rate_per_molecule_per_second": {"r²SCAN+rVV10": [-3.0, -0.9, 0.6], "rev-vdW-DF2": [-2.5, -0.4, 0.9], "optB88-vdW": [-4.8, -2.3, -0.6], "HSE06-D3(BJ)": [-4.9, -2.4, -0.7], "ωB97M-V": [-3.3, -1.1, 0.4], "spread": [2.4, 2.0, 1.6]}}}}, "precursor_on_a_full_layer": {"HfO₂": {"not_searched": ["The clean face's reaction Hf(NMe₂)₄ → Hf(NMe₂)₃* + NMe₂* wasn't searched here."], "whole_molecule": {"held_by": "no bond or hydrogen bond, going by distances", "shortest_distances_Å": {"its Hf to an inhibitor's H": 3.09}, "height_of_its_Hf_above_the_undisturbed_layer's_highest_heavy_atom_Å": 0.4, "bader_charge_of_the_bound_molecule_e": 0.01, "binding_energy_eV": {"r²SCAN+rVV10": -0.91, "rev-vdW-DF2": -0.74, "optB88-vdW": -1.16, "HSE06-D3(BJ)": -1.03, "ωB97M-V": -1.04, "spread": "0.42 eV (46%)"}, "vibrations": "estimated", "desorption": {"log10_prefactor_per_second_at_250_C": 19.1, "log10_rate_constant_per_second": {"r²SCAN+rVV10": [9.6, 11.4, 12.7], "rev-vdW-DF2": [11.6, 13.0, "at once"], "optB88-vdW": [6.6, 9.0, 10.6], "HSE06-D3(BJ)": [8.2, 10.3, 11.7], "ωB97M-V": [8.0, 10.1, 11.6], "spread": [5.0, 4.0, null]}}}, "other_reactions": [{"equation": "Hf(NMe₂)₄ → HfC₈H₂₄N₄(H)*, with what it took from the face in brackets", "doubts": ["Some of these results are doubtful; see the notes after them."], "notes_on_the_results": {"doubts": ["At 250 °C its product mostly falls back.", "Its product has a HfC₈H₂₅N₄ with no bond to the face or the layer. Whether that would stay wasn't calculated."]}}, {"equation": "O–[C₄H₁₂NSi]* + Hf(NMe₂)₄ → O–Hf(NMe₂)₃* + [C₄H₁₂NSi]NMe₂, where the inhibitor's group is in square brackets", "doubts": ["Some of these results are doubtful; see the notes after them."], "r²SCAN+rVV10": {"reaction_energy_with_the_by_product_in_the_gas_eV": -0.34}, "notes_on_the_results": {"doubts": ["Its saddle wasn't followed down to the reactants and the products.", "Other bonds changed too, or an inhibitor was pushed up, and the energies include that."]}}]}}, "precursor_on_a_layer_with_one_molecule_missing": {"oxidised W": {"cell": "1.46 nm², with 139 atoms in the slab and its layer, 1×1 k-points and a cutoff of 540 eV", "doubts": ["Some of these results are doubtful; see the notes after them."], "not_searched": ["The layer leaves no site for a reaction in which the face's O–H bond parts.", "The clean face's reaction Hf(NMe₂)₄ → Hf(NMe₂)₃* + NMe₂* wasn't searched here."], "whole_molecule": {"held_by": "no bond or hydrogen bond, going by distances", "shortest_distances_Å": {"its H to the face's O": 2.42}, "height_of_its_Hf_above_the_undisturbed_layer's_highest_heavy_atom_Å": 1.5, "bader_charge_of_the_bound_molecule_e": 0.02, "binding_energy_eV": {"r²SCAN+rVV10": -0.95, "rev-vdW-DF2": -0.82, "optB88-vdW": -1.21, "HSE06-D3(BJ)": -0.97, "spread": "0.39 eV (41%)"}, "vibrations": "estimated", "desorption": {"log10_prefactor_per_second_at_250_C": 19.1, "log10_rate_constant_per_second": {"r²SCAN+rVV10": [9.2, 11.1, 12.3], "rev-vdW-DF2": [10.6, 12.2, "at once"], "optB88-vdW": [6.0, 8.6, 10.2], "HSE06-D3(BJ)": [8.9, 10.9, 12.2], "spread": [4.6, 3.6, null]}}}, "fastest_reaction_by_r²SCAN+rVV10_at_250_C": {"equation": "[C₄H₁₂NSi]H* + Hf(NMe₂)₄ → [C₄H₁₂NSi]Hf(NMe₂)₃* + HNMe₂, where the inhibitor's group is in square brackets", "sort": "an attack at the inhibitor's own N–H", "lengths_at_its_top_Å": {"N–H, parting": 1.89, "H–N, forming": 1.04, "Hf–N, forming": 3.55}, "reaction_energy_with_the_by_product_in_the_gas_eV": {"r²SCAN+rVV10": -0.21, "rev-vdW-DF2": -0.06, "optB88-vdW": -0.3, "HSE06-D3(BJ)": -0.21, "spread": "0.24 eV (114%)"}, "vibrations": "calculated and estimated", "log10_prefactor_per_second_at_250_C": 11.2}, "notes_on_the_results": {"doubts": ["D3's coefficients for W switch near these structures, by a step of about 0.13 eV for each such atom, so HSE06-D3(BJ)'s values are less sure."]}}, "HfO₂": {"not_searched": ["The clean face's reaction Hf(NMe₂)₄ → Hf(NMe₂)₃* + NMe₂* wasn't searched here."], "whole_molecule": {"held_by": "hydrogen bonding of its N to the face's H", "shortest_distances_Å": {"its N to the face's H": 1.82}, "height_of_its_Hf_above_the_undisturbed_layer's_highest_heavy_atom_Å": -1.7, "bader_charge_of_the_bound_molecule_e": 0.08, "binding_energy_eV": {"r²SCAN+rVV10": -1.45, "rev-vdW-DF2": -1.22, "optB88-vdW": -1.71, "HSE06-D3(BJ)": -1.71, "ωB97M-V": -1.49, "spread": "0.49 eV (34%)"}, "vibrations": "estimated", "desorption": {"log10_prefactor_per_second_at_250_C": 19.1, "log10_rate_constant_per_second": {"r²SCAN+rVV10": [3.1, 6.2, 8.2], "rev-vdW-DF2": [5.9, 8.4, 10.1], "optB88-vdW": [0.1, 3.7, 6.2], "HSE06-D3(BJ)": [0.0, 3.7, 6.1], "ωB97M-V": [2.7, 5.8, 7.9], "spread": [5.9, 4.7, 4.0]}}}, "fastest_reaction_by_r²SCAN+rVV10_at_250_C": {"equation": "O–H* + Hf(NMe₂)₄ → O–Hf(NMe₂)₃* + HNMe₂", "doubts": ["Some of these results are doubtful; see the notes after them."], "sort": "exchange of its NMe₂ with the face's O–H", "lengths_at_its_top_Å": {"O–H, parting": 1.16, "H–N, forming": 1.38, "Hf–O, forming": 2.03}, "reaction_energy_with_the_by_product_in_the_gas_eV": {"r²SCAN+rVV10": -1.95, "rev-vdW-DF2": -1.66, "optB88-vdW": -2.05, "HSE06-D3(BJ)": -2.17, "ωB97M-V": -2.04, "spread": "0.51 eV (26%)"}, "vibrations": "estimated", "log10_prefactor_per_second_at_250_C": 8.1, "notes_on_the_results": {"doubts": ["Other bonds changed too, or an inhibitor was pushed up, and the energies include that."]}}, "other_reactions": [{"equation": "Hf(NMe₂)₄ → HfC₈H₂₄N₄(H)*, with what it took from the face in brackets, where the product has changes beyond this equation (1 more N–H bond formed with the surface's H)", "doubts": ["Some of these results are doubtful; see the notes after them."], "r²SCAN+rVV10": {"reaction_energy_eV": -3.18}, "notes_on_the_results": {"doubts": ["Other bonds changed too, or an inhibitor was pushed up, and the energies include that."]}}, {"doubts": ["Its top is a structure with a sum of its reacting bonds' lengths held where, in DFT's own scan along that, the force on its spring changed sign.", "Some of these results are doubtful; see the notes after them."], "r²SCAN+rVV10": {"reaction_energy_with_the_by_product_in_the_gas_eV": -0.28}, "notes_on_the_results": {"doubts": ["Its top is a constrained structure, and no saddle.", "Other bonds changed too, or an inhibitor was pushed up, and the energies include that."]}}, {"equation": "Hf(NMe₂)₄ → its products* (H–N formed)", "doubts": ["Some of these results are doubtful; see the notes after them."], "r²SCAN+rVV10": {"reaction_energy_eV": -2.06}, "notes_on_the_results": {"doubts": ["No barrier was found.", "At 250 °C its product mostly falls back.", "That nothing hinders its way from the gas is the learned potential's finding alone.", "Other bonds changed too, or an inhibitor was pushed up, and the energies include that."]}}]}}, "comparison": {"about": "These are calculated steps on ideal slabs, and no forecast of whether or where a film grows, even where the methods agree. A rule that we built on such steps called 22 of 50 published cases of selective deposition rightly (44%), where always saying “no selectivity” gets 25. What follows comes from the same states as the rates above. The precursor's uptake is how often an empty site gains it for at least a second. Where the bound molecule stays that long, every collision is assumed to count, less any that a calculated saddle before that state turns back. Otherwise it's the collisions times the chance of its likeliest reaction that leaves its central atom there. It has a range where a product can fall back or carry that atom off, or where the whole molecule, if it ignored its neighbours, would fill most sites but leaves within a second, as the further step that uses that state up takes a second or no time. Where r²SCAN+rVV10 has a by-product leave within that second, its calculated exit is the further step, and gives no range. By our own criterion the inhibitor stays where a lone molecule takes the layer's form within 100 s at 100 Pa, and then can't return to the gas within a second. A form that loses an H to a metal, or an acidic one to a bare metallic nitride's N or a metal's adsorbed O (whose hop to the metal is assumed), stays instead unless it's over 0.2 eV uphill in free energy, with that H adsorbed or gone as H₂ at 0.1 Pa, and always where we lack the H's energy. The layer is then taken to be complete, unless heat removes one of its molecules, or takes one over the top of a scission on a metal (other than a β hydrogen's), within a second, which may only thin it, and the precursor then has no rate. Nor has it where a form that wouldn't last crosses such a top, or loses one of two fragments other than H, sooner than it returns to the gas. Otherwise, where no form stays the surface is taken to be clean, though a few molecules may still break there, and where only another form does, whose layer wasn't calculated, the precursor has no rate. A layer is full by our own cut-off on what a further molecule gains, and a missing molecule's site is as it was before the inhibitor came. Further bonds, cross-links and reactions of a molecule's leftover ligands are left out, and only a few sorts of loss were searched. A form that has given off a by-product is assumed not to return, though on a hydroxylated oxide it might, by taking a neighbouring OH's proton.", "the_inhibitor's_fate": {"oxidised W": {"note": "These leave out its decomposition, which has no calculated rate.", "r²SCAN+rVV10": ["stays", "stays", "stays"], "rev-vdW-DF2": ["stays", "stays", "stays"], "optB88-vdW": ["stays", "stays", "stays"], "HSE06-D3(BJ)": ["stays", "stays", "stays"]}, "HfO₂": {"r²SCAN+rVV10": ["stays", "stays", "stays"], "rev-vdW-DF2": ["stays", "stays", "stays"], "optB88-vdW": ["stays", "stays", "stays"], "HSE06-D3(BJ)": ["stays", "stays", "stays"], "ωB97M-V": ["stays", "stays", "stays"]}}, "log10_of_the_precursor's_uptake_on_oxidised W_over_that_on_HfO₂": {"without the inhibitor": {"r²SCAN+rVV10": [0.0, 0.0, 0.0], "rev-vdW-DF2": [0.0, 0.0, -0.2], "optB88-vdW": [0.0, 0.0, 0.0], "HSE06-D3(BJ)": [0.0, 0.0, 0.0], "spread": [0.0, 0.0, 0.2]}}, "at_250_C": {"the inhibitor": "By r²SCAN+rVV10, on oxidised W the inhibitor stays, and on HfO₂ it stays. On oxidised W the layer is of what a lone molecule went on to become (SiMe₂(NMe₂)₂ + 2 H* → SiC₄H₁₃N* + C₂H₇N) after exchange of its NMe₂ with the face's O–H, which might not happen in a crowd. On oxidised W each of its molecules keeps a reactive group on its Si, whose further reactions are left out. On oxidised W no rate is given for the layer's loss by heat or H₂O. On HfO₂ H₂O removes a better-held molecule of the layer in about 10^1 s (C₄H₁₂NOSi* + H₂O → C₄H₁₃NOSi + OH*, +1.0 eV). What that leaves can differ from the calculated gap. On HfO₂ one more molecule would still lower the free energy, by about 0.7 eV, so a real layer may be denser, and may block better. On HfO₂ each of its molecules keeps a reactive group on its Si, whose further reactions are left out. The film's own surface is like HfO₂, so in this model further doses of the inhibitor would fare on the film as they do there.", "without the inhibitor": "By r²SCAN+rVV10, on oxidised W the precursor is taken up by reacting (Hf(NMe₂)₄ → HfC₈H₂₄N₄(H₂)*, with what it took from the face in brackets), at about 10^4 s⁻¹. On oxidised W DFT didn't search for a barrier on the way to that path's start, so the rate may be too high. On HfO₂ the precursor is taken up by reacting (O–H* + Hf(NMe₂)₄ → O–Hf(NMe₂)₃* + HNMe₂), at about 10^4 s⁻¹. Its calculated uptake is within tenfold on the two by all 4 methods. It's over 1 s⁻¹ on both by all 4 methods."}}, "run_times": {"about": "Measured hours of all the calculations that this pair draws on, most of which other records share. A card is a GPU.", "programs": ["dft", "dft", "PET-MAD-S 1.6.0", "dft-python", "simple-dftd3 1.7"], "r²SCAN+rVV10": {"core_hours": 978.71}, "rev-vdW-DF2": {"core_hours": 41.93}, "optB88-vdW": {"core_hours": 46.43}, "HSE06-D3(BJ)": {"core_hours": 138.82, "card_hours": 0.44}, "ωB97M-V": {"core_hours": 234.84, "card_hours": 0.88}, "searches, and other runs": {"core_hours": 723.84, "card_hours": 0.46}}}